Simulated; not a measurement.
{"formula": "BaWO4", "space_group": "I4_1/a", "property": "relaxed structure and ground state", "method": {"name": "LAK", "program": "VASP 6.6.1", "in_general": "The crystal is relaxed with density functional theory in VASP, a plane-wave PAW code, using LAK, a meta-GGA functional, with spin. DFT starts from a learned potential's guess (PET-MAD or PET-OMat) where that lies near the starting structure, and from the starting structure too where the guess goes far. A few collinear magnetic orders are tried wherever a moment survives, and the relaxation keeps the starting symmetry unless such an order lowers it. All this is at 0 K, for perfectly ordered crystals, without zero-point energy, spin–orbit coupling, a Hubbard U or long-range dispersion forces. VASP gives the energies, forces and stresses, and our own optimiser moves the atoms and the cell, with the stress corrected for the finite cutoff."}, "values": {"volume_Å3_per_atom": 17.12, "density_g_per_cm3": 6.23, "formation_energy_eV_per_atom": -2.976, "band_gap_eV": 5.36, "least_direct_gap_eV": 5.41, "magnetic_order": "none"}, "structure": {"origin_choice": 2, "cell": {"a": 5.675, "c": 12.757}, "sites": [["Ba", "4a", 0, 0.25, 0.125], ["W", "4b", 0, 0.25, 0.625], ["O", "16f", 0.125, 0.0201, 0.7033]], "relaxed_in": "LAK", "starting_structure": "a calculated one from the Materials Project", "before_relaxation": {"space_group": "I4_1/a", "origin_choice": 2, "cell": {"a": 5.667, "c": 12.739}, "sites": [["Ba", "4a", 0, 0.25, 0.125], ["W", "4b", 0, 0.25, 0.625], ["O", "16f", 0.1255, 0.0193, 0.7036]]}}, "notes_on_the_results": {"notes": ["Relaxed BaWO₄: space group I4_1/a, 12 atoms in the primitive cell, 17.12 Å³ per atom, 6.23 g/cm³", "Neighbours: Ba has 8 O (4 at 2.77 and 4 at 2.81 Å) [BaO₈ triangular dodecahedron]. W has 4 O at 1.79 Å [WO₄ tetrahedron]. O has 1 W at 1.79 Å and 2 Ba at 2.77 and 2.81 Å.", "Formation energy: −2.976 eV per atom, from bcc Ba (space group Im-3m), bcc W (space group Im-3m) and O₂ molecules.", "Magnetism: no moments survive from a start with parallel spins.", "Band gap (LAK): 5.36 eV, indirect, from Γ to the zone-boundary point k = (0, 0, 1). The least direct gap is 5.41 eV, at Γ. Here k is in the reciprocal axes of the conventional cell."]}, "run_times": {"this_calculation": ["VASP, LAK single point, 2 runs (12 atoms): 2.5 min (128 k-points) and 5.9 min (32 k-points, spin-polarised, light settings) on 4 vCPUs (AMD EPYC).", "The learned potential PET-OMat, finite-difference Hessian to precondition DFT's relaxation (12 atoms): 11 s on 4 vCPUs (AMD EPYC).", "VASP, LAK relaxation (12 atoms, 32 k-points, 5 steps): 5.7 min on 4 vCPUs (AMD EPYC).", "VASP, LAK single point with band energies (12 atoms, 4×4×4 k-mesh, bands at 50 k-points): 5.4 min on 4 vCPUs (AMD EPYC).", "Together these used 79 vCPU-minutes."]}}